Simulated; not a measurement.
{"subject": "Diffusion of one Pb adatom on Cu(110)", "series": ["Adatoms on Cu(110), in which the adatom changes", "Pb adatoms on metals' fcc (110) faces, in which the substrate's metal changes"], "substrate": "The cell has Cu₈₄ and one adatom, in 10.07 × 10.68 Å at 90°, and is 23.1 Å high. It was cut from the fcc crystal (a = 3.561 Å in r²SCAN+rVV10), with close-packed rows along x, and its lowest 36 atoms are held. The clean slab was relaxed in each semilocal method, also from one random shake, which found nothing lower by over 0.02 eV. No other reconstruction was tried, whatever the real face does.", "method": {"r²SCAN+rVV10": "Plane-wave PAW in the DFT code, with a cutoff of 450 eV (the middle of a smooth one), 3 × 3 k-points centred on Γ, Gaussian smearing of 0.15 eV extrapolated to zero, and a dipole correction. Sites and saddles were run without spin, unless a test of each found a lower magnetic state. Each site and saddle is converged to 0.03 eV/Å on DFT's own forces, and each saddle's DFT curvature along its path is negative or nearly zero, unless a doubt says otherwise. Forces had an SCF tolerance of 1e-6 eV an atom, which is looser than the default. Each energy had the default, and the program's search for lower electronic states.", "PBEsol": "Converged in the same way at its own lattice constant (+0.1%), with a cutoff of 420 eV. Its points began at r²SCAN+rVV10's, and it had no search of its own for other sites or paths.", "RPBE": "Converged in the same way at its own lattice constant (+3.2%), with a cutoff of 420 eV. Its points began at r²SCAN+rVV10's, and it had no search of its own for other sites or paths.", "search": "The learned potential PET-MAD-S v1.6.0 and then PET-OMAD-S v1.0.0, corrected to this case's 17 r²SCAN+rVV10 points, proposed the structures. From 7 unlike places it found 1 site and traced 2 paths between sites, and 2 exchanges with one surface atom, of which DFT followed the lowest if it came within about 0.6 eV of the hops. Every energy here is DFT's, but which sites a saddle joins, and the stability of each point in other directions, rest on that corrected potential.", "left_out": "The energies have no zero-point or thermal part, and no spin–orbit coupling. The cell is neutral, and the surface has no defects but those named."}, "known_errors": ["Against 87 measured barriers on flat faces, mostly of metals, r²SCAN+rVV10's median error is 26% (0.08 eV), more often too high than too low, which misses our mark of 20%. Between cases that share an adatom or a substrate and differ by over 0.1 eV, it has the right order in 169 of 186 pairs, with a mean error of 47% of the mean difference. The measurements have errors too, and those of different laboratories sometimes differ severalfold. On the 67 that all three have, the median errors are 25% in r²SCAN+rVV10, 26% in PBEsol and 19% in RPBE.", "Against 26 measured adsorption energies of metal atoms, nearly all on metals, r²SCAN+rVV10's median error is 26% (0.53 eV; always guessing the measured median gives 15%), and it binds too strongly in 21. That misses our mark of 10%.", "A harder search from other starts, begun on another potential, was made for 24 random cases of this sort. It changed none of 31 barriers by over 0.03 eV, and 2 more had a value in only one of the searches. Rearranged structures are only met by chance, and it met one over 0.1 eV below the usual search's lowest in 1 of those cases. In one its lowest site was 1.6 eV (20%) higher.", "In 15 random cases on flat metals, two more layers with a finer k-mesh and more vacuum changed barriers by a mean of 0.01 eV (2% of their mean size) and at most 0.03 eV, and adsorption energies by a mean of 0.04 eV (1% or less of their mean size) and at most 0.14 eV. In 1 case the larger cell gave no barrier. In one more the two cells' lowest sites were unlike structures, 2.8 eV apart.", "In 11 random cases on flat metals, a wider cell changed barriers by a mean of 0.01 eV (3% of their mean size) and at most 0.07 eV, and adsorption energies by a mean of 0.04 eV (1% of their mean size) and at most 0.11 eV. In one more the two cells' lowest sites were unlike structures, 1.1 eV apart."], "meanings": "An adsorption energy is from the clean slab and the free atom, and is negative where the atom binds. A barrier for hopping is the highest saddle on the lowest route that was found from the adatom's lowest site to a copy of it, less that site's energy. A structure counts as rearranged, and not as a site, if an atom of the slab has left its place, or if the adatom lies over 2 Å below where it would touch the slab from above (by covalent radii). In an exchange the adatom takes a surface atom's place, and that atom becomes the adatom. Its barrier also counts from the lowest site.", "energies_eV": {"barrier for hopping, in the easiest direction": {"r²SCAN+rVV10": 0.211, "PBEsol": 0.212, "RPBE": 0.175}, "barrier for hopping, in any other direction": {"r²SCAN+rVV10": 1.072, "PBEsol": 1.082, "RPBE": 0.891}, "barrier for exchange with a surface atom": {"r²SCAN+rVV10": 0.429, "PBEsol": 0.426, "RPBE": 0.363}, "adsorption energy": {"r²SCAN+rVV10": -3.993, "PBEsol": -4.146, "RPBE": -3.15}}, "agreement_between_methods": ["The barrier for hopping spans 0.037 eV among these 3 methods, or 19% of their mean size.", "The adsorption energy spans 0.996 eV among these 3 methods, or 26% of their mean size.", "Of the easiest hop and exchange, the easiest hop is lower in r²SCAN+rVV10, PBEsol and RPBE.", "They agree on the sign of each energy that more than one of them gives."], "rates_per_second": {"about": "At 25, 100, 250 and 400 °C, for crossing one copy of that saddle from the site that its barrier counts from, by transition-state theory with no tunnelling or recrossing. Every method takes r²SCAN+rVV10's prefactors, which treat the adatom alone, on a held slab, as a quantum harmonic oscillator. The prefactors haven't been checked against measurements, and an error of 0.1 eV in a barrier changes a rate 49-fold at 25 °C and 5.6-fold at 400 °C.", "hopping, in the easiest direction": {"prefactor": "1.1e12, 1.1e12, 1.1e12, 1.1e12 (from vibrations of 1.3, 2.2 and 2.7 THz at the site, and 2.6 and 2.7 THz across the saddle)", "r²SCAN+rVV10": "2.9e8, 1.5e9, 1.0e10, 2.8e10", "PBEsol": "2.8e8, 1.5e9, 9.8e9, 2.8e10", "RPBE": "1.2e9, 4.7e9, 2.2e10, 5.3e10", "fastest_over_slowest": "4.2, 3.2, 2.3, 1.9"}, "hopping, in any other direction": {"prefactor": "1.5e12, 1.5e12, 1.5e12, 1.5e12 (from vibrations of 1.3, 2.2 and 2.7 THz at the site, and 1.6 and 3.2 THz across the saddle)", "r²SCAN+rVV10": "1.1e-6, 4.9e-3, 7.0e1, 1.4e4", "PBEsol": "7.6e-7, 3.6e-3, 5.6e1, 1.2e4", "RPBE": "1.3e-3, 1.4e0, 3.9e3, 3.2e5", "fastest_over_slowest": "1.7e3, 3.8e2, 69, 27"}, "exchange with a surface atom": {"prefactor": "1.1e12, 1.1e12, 1.1e12, 1.1e12 (assumed to be that for hopping in the easiest direction, so these rates may be tenfold off or more)", "r²SCAN+rVV10": "6.1e4, 1.7e6, 8.0e7, 6.6e8", "PBEsol": "6.8e4, 1.9e6, 8.5e7, 7.0e8", "RPBE": "7.9e5, 1.4e7, 3.4e8, 2.1e9", "fastest_over_slowest": "13, 7.8, 4.3, 3.1"}}, "routes_in_r²SCAN+rVV10": {"barrier for hopping, in the easiest direction": "The route runs along the close-packed rows. On the corrected potential the route has 1 move, of 2.5 Å, and advances by (-2.5, 0.0) Å.", "barrier for hopping, in any other direction": "The route runs across the close-packed rows. On the corrected potential the route has 1 move, of 3.6 Å, and advances by (0.0, -3.6) Å.", "barrier for exchange with a surface atom": "On the corrected potential the Cu atom that is pushed out ends 4.5 Å from where the adatom was, across the close-packed rows."}, "sites_and_saddles_in_r²SCAN+rVV10": {"lowest site": {"place": "a hollow of the trough", "nearest_neighbours_A": "4 Cu at 2.72, 1 Cu at 2.78", "height_over_the_clean_slab's_outermost_atom_A": 1.58, "most_displaced_atom_of_the_slab": "Cu, by 0.07 Å", "adatom's_Bader_charge_e": 0.23, "adatom's_Hirshfeld_moment_muB": 0.0, "change_in_the_work_function_eV": -0.06, "atoms_around_the_adatom_A": "Pb 0.00 0.00 0.00; Cu 1.27 1.84 -1.56; Cu 1.27 -1.84 -1.56; Cu -1.27 1.84 -1.56; Cu -1.27 -1.84 -1.56; Cu 0.00 0.00 -2.78; Cu 2.51 0.00 -2.69; Cu -2.51 0.00 -2.69"}, "saddle of the hop in the easiest direction": {"energy_over_the_lowest_site_eV": 0.211, "place": "a long bridge, in the trough", "nearest_neighbours_A": "2 Cu at 2.56, 2 Cu at 2.98", "height_over_the_clean_slab's_outermost_atom_A": 1.61, "most_displaced_atom_of_the_slab": "Cu, by 0.21 Å", "adatom's_Bader_charge_e": 0.29, "adatom's_Hirshfeld_moment_muB": 0.0, "change_in_the_work_function_eV": -0.1, "adatom's_rough_share_of_the_motion_along_the_path": 0.94, "atoms_around_the_adatom_A": "Pb 0.00 0.00 0.00; Cu 0.00 -1.99 -1.61; Cu 0.00 1.99 -1.60; Cu 1.24 0.00 -2.71; Cu -1.25 0.00 -2.71; Cu 2.49 -1.80 -1.57; Cu 2.49 1.80 -1.57; Cu -2.49 -1.80 -1.57; Cu -2.49 1.80 -1.57"}, "saddle of the hop in another direction": {"energy_over_the_lowest_site_eV": 1.072, "place": "a short bridge, on a row", "nearest_neighbours_A": "2 Cu at 2.53", "height_over_the_clean_slab's_outermost_atom_A": 2.1, "most_displaced_atom_of_the_slab": "Cu, by 0.09 Å", "adatom's_Bader_charge_e": 0.34, "adatom's_Hirshfeld_moment_muB": 0.0, "change_in_the_work_function_eV": -0.29, "adatom's_rough_share_of_the_motion_along_the_path": 0.96, "atoms_around_the_adatom_A": "Pb 0.00 0.00 0.00; Cu -1.33 -0.01 -2.15; Cu 1.34 -0.01 -2.15; Cu 0.00 1.77 -3.24; Cu 0.00 -1.79 -3.24; Cu -1.25 3.54 -2.09; Cu 1.26 3.54 -2.09; Cu -1.25 -3.56 -2.09; Cu -3.78 -0.01 -2.08; Cu 1.26 -3.56 -2.10; Cu 3.79 -0.01 -2.08"}, "saddle of the exchange": {"energy_over_the_lowest_site_eV": 0.429, "nearest_neighbours_A": "1 Cu at 2.62, 1 Cu at 2.73, 1 Cu at 2.78, 1 Cu at 2.79, 1 Cu at 2.85, 1 Cu at 2.94", "height_over_the_clean_slab's_outermost_atom_A": 1.12, "most_displaced_atom_of_the_slab": "Cu, by 1.84 Å, with its neighbours 1 Cu at 2.30, 1 Cu at 2.38, 1 Cu at 2.53, 1 Pb at 2.62, 1 Cu at 2.63 Å", "adatom's_Bader_charge_e": 0.19, "adatom's_Hirshfeld_moment_muB": 0.0, "change_in_the_work_function_eV": -0.09, "adatom's_rough_share_of_the_motion_along_the_path": 0.24, "atoms_around_the_adatom_A": "Pb 0.00 0.00 0.00; Cu -0.62 -2.53 -0.25; Cu 1.22 0.78 -2.32; Cu -1.34 0.77 -2.31; Cu -0.06 2.55 -1.12; Cu 2.44 -0.99 -1.09; Cu -2.51 -1.06 -1.10; Cu -0.07 -1.00 -3.51; Cu 1.14 -2.76 -2.18; Cu 2.46 2.54 -1.12; Cu -2.58 2.54 -1.12; Cu -1.35 -2.82 -2.41"}, "end of the exchange": {"nearest_neighbours_A": "1 Cu at 2.68, 1 Cu at 2.69, 1 Cu at 2.75, 1 Cu at 2.77, 1 Cu at 2.82, 1 Cu at 3.13", "height_over_the_clean_slab's_outermost_atom_A": 0.87, "most_displaced_atom_of_the_slab": "Cu, by 2.57 Å, with its neighbours 1 Cu at 2.34, 1 Cu at 2.39, 1 Cu at 2.44, 1 Cu at 2.47, 1 Pb at 2.68 Å", "place": "in the place of the atom that it pushed out", "adatom's_Bader_charge_e": 0.22, "adatom's_Hirshfeld_moment_muB": 0.0, "change_in_the_work_function_eV": -0.12, "atoms_around_the_adatom_A": "Pb 0.00 0.00 0.00; Cu -1.49 -2.21 0.24; Cu 2.52 -0.37 -0.86; Cu 1.21 1.41 -2.03; Cu -2.62 -0.34 -0.84; Cu -1.34 1.42 -2.03; Cu 1.18 -2.12 -1.98; Cu -0.07 -0.37 -3.25; Cu -1.34 -2.16 -2.10; Cu -0.07 3.18 -0.88; Cu -0.10 -3.94 -0.84; Cu 2.45 3.19 -0.88; Cu 2.45 -0.38 -3.30"}}, "clean_surface": {"work_function_eV": {"r²SCAN+rVV10": 4.44, "PBEsol": 4.48, "RPBE": 4.18}, "top_layer's_d_band_centre_from_the_Fermi_level_eV": {"r²SCAN+rVV10": {"Cu": -2.43}}}, "free_atom": {"moment_muB": {"r²SCAN+rVV10": 2.0, "PBEsol": 2.0, "RPBE": 2.0}, "has_fractional_occupations_in": ["PBEsol"]}, "run_times": ["r²SCAN+rVV10 relaxation of a bulk metal in the DFT code (1 atoms): 8 s on 8 vCPUs (AMD EPYC).", "r²SCAN+rVV10 relaxation of a clean slab (84 atoms): 425 s on 16 vCPUs (AMD EPYC).", "search for sites and paths on the learned potential PET-MAD-S v1.6.0 (85 atoms): 111 s on 8 vCPUs (Intel Xeon).", "r²SCAN+rVV10 single points that steer the search in the DFT code, 3 runs (85 atoms): 13 to 21 s each on one H100.", "search for sites and paths on the learned potential PET-OMAD-S v1.0.0, corrected to the DFT points so far, 2 runs (85 atoms): 208 to 209 s each on 8 vCPUs (AMD EPYC).", "r²SCAN+rVV10 points that settle a minimum, and its search for lower states, in the DFT code, 2 runs (85 atoms): 37 to 43 s each on one H100.", "r²SCAN+rVV10 points that settle a saddle, and its search for lower states, in the DFT code, 3 runs (85 atoms): 42 to 51 s each on one H100.", "r²SCAN+rVV10 single point of a clean slab, with the search for lower states, in the DFT code (84 atoms): 434 s on 16 vCPUs (AMD EPYC).", "r²SCAN+rVV10 states of a free atom in the DFT code (1 atoms): 122 s on 8 vCPUs (AMD EPYC).", "r²SCAN+rVV10 single points for the adatom's vibrations in the DFT code, 3 runs (85 atoms): 23 to 33 s each on one H100.", "PBEsol relaxation of a bulk metal in the DFT code (1 atoms): 7 s on 8 vCPUs (AMD EPYC).", "PBEsol relaxation of a clean slab, 2 runs (84 atoms): 30 to 245 s each on 16 vCPUs (AMD EPYC).", "PBEsol single point of a clean slab, with the search for lower states, in the DFT code (84 atoms): 241 s on 16 vCPUs (AMD EPYC).", "PBEsol states of a free atom in the DFT code (1 atoms): 67 s on 8 vCPUs (AMD EPYC).", "PBEsol points that settle a minimum, and its search for lower states, in the DFT code (85 atoms): 37 s on one H100.", "PBEsol points that settle a saddle, and its search for lower states, in the DFT code, 3 runs (85 atoms): 29 to 40 s each on one H100.", "RPBE relaxation of a bulk metal in the DFT code (1 atoms): 6 s on 8 vCPUs (AMD EPYC).", "RPBE relaxation of a clean slab, 2 runs (84 atoms): 29 to 254 s each on 16 vCPUs (AMD EPYC).", "RPBE single point of a clean slab, with the search for lower states, in the DFT code (84 atoms): 245 s on 16 vCPUs (AMD EPYC).", "RPBE states of a free atom in the DFT code (1 atoms): 34 s on 8 vCPUs (AMD EPYC).", "RPBE points that settle a minimum, and its search for lower states, in the DFT code (85 atoms): 32 s on one H100.", "RPBE points that settle a saddle, and its search for lower states, in the DFT code, 3 runs (85 atoms): 29 to 34 s each on one H100."]}